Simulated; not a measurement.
{"material": "amorphous SiO₂/largely crystalline HfO₂ with an oxide layer of 50% Lu and 50% Nb, at 3.6×10¹⁴ cations/cm²", "family": "thinner and thicker dipole layers between amorphous silica and largely crystalline hafnia", "design": {"dopant": "Lu", "codopant": "Nb", "share": 50, "cations": 4}, "added_cations_1e14_per_cm2": {"Lu": 1.81, "Nb": 1.81}, "method": "Learned potentials made this structure. NEP89 quenched the two films, and PET-MAD relaxed them, and then, with every mass set to 25 u, melted the middle of the stack at 5000 K, held it at 3200 K for 4.5 ps, cooled it to 1400 K in 9 ps and then to 100 K, and relaxed it. r²SCAN at 500 eV (PAW, Γ point, dipole correction) then relaxed it for up to 12 steps, towards 0.12 eV/Å. Atoms tagged 0 stayed where the potentials put them, and those tagged 2 moved as one body. The undoped stacks' and crystalline oxides' values were calculated beforehand in the DFT code, with the same PAW files. A threshold shift is the vacuum step of a blank, which is the same stack with a layer of HfO₂, less this stack's. The blank's layer has as many cations as this one. What HSE06 adds to the blank is taken from a blank with eight. No cell was tested for whether bonds still join the silica to the hafnia.", "check_against_measurements": "At this dose the method failed its check. With La, Al and Y, mean shifts from the blank were 0.165 V off, where predicting no shift gives 0.166, though the three came out in the measured order. From the stack with no layer, which wasn't the check's zero, they were 0.05 V off. The measured values were interpolated or scaled from other doses, and the other elements and quantities are unchecked at this one. No measured shift was compared for Lu. No measured shift was compared for Nb.", "limits": "There is no silicon channel, gate metal or fixed charge, and the layer was put at the interface by hand. The potentials have no explicit long-range electrostatics. PET-MAD's energies favour large dipoles more than r²SCAN's do, so it probably exaggerates differences between layers. The slab's free faces can set its gap. The melt's height is fixed by an assumed volume for each oxide, which the added thickness mostly repeats.", "note": "This is one small glass. Its step scatters from glass to glass by 0.6 to 1.2 V, depending on the layer, so only the mean of many is a prediction. A state's shares are as the DFT code divides it among the atoms, and another division would give other shares.", "zero_of_the_shifts": "The blank only adds HfO₂ to HfO₂, which should shift nothing, yet its vacuum step lies 0.21 ± 0.05 V from that of the stack with no layer, for an unknown cause. So the zero of these shifts is unsure by about that much, and those from the blank were mostly more negative than the measured ones. This layer's mean shift is negative from the blank and positive from the stack with no layer, so the calculation doesn't show which way it moves a threshold.", "threshold_shift_of_all_cells_V": {"mean": -0.045, "standard_error": 0.076, "cells": 127, "mean_from_the_stack_with_no_layer": 0.175}, "r2SCAN": {"vacuum_step_hafnia_less_silica_eV": -1.141, "slab_gap_eV": 3.051, "highest_filled_state_shares": {"Si": 0.07, "O": 0.93, "Hf": 0.0, "Nb": 0.0, "Lu": 0.0}, "lowest_empty_state_shares": {"Si": 0.03, "O": 0.31, "Hf": 0.01, "Nb": 0.65, "Lu": 0.0}, "threshold_shift_V": 0.13, "largest_force_left_eV_per_angstrom": 0.092, "dopants": {"Lu": {"effective_coordination_number": 5.06, "oxygen_bond_angstrom": 2.193, "share_of_its_oxygens_on_Si": 0.18, "share_of_its_oxygens_on_Hf": 0.91}, "Nb": {"effective_coordination_number": 4.56, "oxygen_bond_angstrom": 1.91, "share_of_its_oxygens_on_Si": 0.4, "share_of_its_oxygens_on_Hf": 0.7}}, "Si_O_Si_bridges": 40, "oxygens_on_one_Si": 15, "O_O_bonds": 0}, "structure_from_the_learned_potentials": {"cell_angstrom": [10.5, 10.5, 28.0], "elements": "Si O Si Si Si O O O O Si O O Si O O O O O Si O O Si O O Si Si O Si O Si O O O O Si O O Si O Si O O O Si Si O Si Si Si O Si O O O Si O O O O O O O O Si O O O O O Si O O Hf O Hf O O O O O O Hf O O O Hf Hf O Hf O O Hf Hf Hf O O Hf O Hf O O Hf Hf Hf O Hf O O O Hf O O Hf Hf Hf O O O O O O Hf O O Hf O O O O O O O O O O Hf O O Hf Hf O O O O O O O O Nb Lu Lu O O O O Nb", "tags": "000010011100010000011100110110011101101110000110110000111001101111001000221212122212212122222111211121122122221122122121122111222221111112111111111111111111", "positions_angstrom": [[8.664, 9.329, 6.275], [10.185, 8.838, 6.214], [7.684, 6.596, 6.128], [7.259, 2.282, 8.554], [8.194, 8.311, 11.572], [2.057, 10.131, 6.196], [5.978, 1.662, 7.76], [2.729, 5.179, 11.036], [4.289, 6.69, 12.391], [2.788, 2.427, 9.155], [9.453, 3.037, 5.281], [3.985, 9.291, 7.671], [4.941, 5.082, 6.301], [8.255, 7.907, 9.995], [10.035, 4.465, 7.53], [1.264, 8.725, 8.26], [8.048, 9.364, 7.795], [1.68, 3.224, 8.327], [7.469, 8.053, 8.594], [2.63, 0.237, 14.233], [3.687, 7.365, 9.768], [1.438, 8.037, 17.481], [6.226, 5.941, 5.785], [8.746, 0.332, 5.664], [5.31, 4.331, 9.189], [3.943, 6.182, 10.868], [8.416, 2.32, 7.438], [8.887, 0.634, 10.677], [4.23, 3.138, 9.291], [5.539, 1.998, 6.214], [4.389, 0.881, 5.944], [1.076, 8.653, 13.683], [9.2, 7.765, 12.684], [7.75, 1.267, 9.701], [3.386, 0.126, 6.985], [2.112, 2.615, 10.667], [0.481, 4.701, 10.012], [2.026, 5.938, 6.148], [8.185, 9.926, 11.544], [4.422, 10.094, 11.621], [6.808, 3.72, 9.127], [6.88, 1.986, 5.292], [7.811, 8.13, 5.527], [4.512, 8.522, 8.972], [0.859, 4.606, 8.444], [9.276, 1.721, 11.761], [2.553, 9.244, 13.608], [1.22, 8.806, 6.638], [1.519, 4.101, 11.139], [5.256, 5.334, 10.445], [9.922, 4.499, 5.901], [8.8, 5.603, 5.506], [1.813, 5.718, 7.749], [5.887, 7.891, 8.454], [10.165, 7.88, 13.998], [0.896, 4.148, 12.617], [4.355, 1.164, 11.941], [4.932, 5.23, 7.905], [3.539, 5.602, 5.683], [10.11, 10.462, 9.716], [9.456, 8.908, 15.073], [0.9, 5.006, 5.385], [4.83, 9.662, 10.127], [0.469, 9.086, 9.633], [6.755, 7.664, 12.0], [0.193, 7.103, 17.199], [4.967, 3.49, 5.99], [1.839, 7.519, 5.895], [10.468, 6.355, 14.431], [8.409, 1.913, 5.867], [7.998, 6.759, 7.742], [3.024, 1.074, 8.229], [6.228, 5.236, 21.193], [7.339, 3.486, 20.902], [1.51, 0.237, 18.171], [10.061, 10.484, 20.705], [5.133, 0.129, 15.489], [7.67, 1.737, 22.716], [7.22, 10.403, 17.494], [4.861, 1.734, 22.669], [10.06, 3.479, 20.701], [3.563, 10.484, 22.292], [7.775, 5.26, 19.242], [2.091, 10.483, 20.9], [7.341, 10.489, 20.903], [6.606, 1.365, 16.203], [0.976, 1.734, 21.182], [5.648, 8.259, 16.881], [0.978, 8.734, 21.184], [2.419, 8.735, 22.714], [2.418, 1.736, 22.708], [8.815, 3.484, 22.29], [0.978, 5.232, 21.183], [4.026, 9.087, 16.501], [8.114, 6.248, 16.762], [3.133, 3.765, 17.98], [6.228, 8.738, 21.191], [8.547, 4.289, 14.332], [9.402, 6.326, 18.573], [1.582, 9.425, 16.488], [4.812, 10.487, 20.709], [0.187, 4.375, 14.419], [7.929, 3.39, 18.626], [8.815, 10.486, 22.292], [7.672, 5.235, 22.719], [8.625, 10.322, 18.893], [10.113, 1.735, 22.661], [4.862, 5.235, 22.667], [2.09, 6.984, 20.901], [6.225, 1.737, 21.192], [2.954, 7.539, 17.33], [9.991, 10.482, 17.501], [3.564, 6.983, 22.293], [3.561, 3.484, 22.292], [4.16, 2.133, 18.64], [10.058, 6.983, 20.701], [4.862, 8.734, 22.664], [1.195, 8.825, 18.956], [2.418, 5.234, 22.713], [3.472, 3.041, 14.369], [8.409, 0.91, 15.334], [8.818, 6.984, 22.292], [7.672, 8.74, 22.718], [4.669, 2.381, 16.686], [10.437, 0.501, 15.55], [1.441, 1.975, 19.136], [4.81, 6.984, 20.708], [10.113, 5.232, 22.658], [4.81, 3.484, 20.709], [2.09, 3.486, 20.896], [10.114, 8.729, 22.66], [5.439, 9.645, 12.871], [8.526, 8.247, 18.591], [3.551, 0.272, 17.999], [1.177, 1.65, 16.686], [4.403, 1.331, 13.935], [7.119, 3.356, 16.728], [7.34, 6.988, 20.908], [7.156, 5.084, 15.575], [0.98, 3.634, 17.913], [6.288, 2.125, 14.247], [6.091, 2.077, 18.964], [0.601, 8.16, 10.824], [5.023, 5.037, 15.727], [9.571, 4.039, 17.568], [0.729, 5.257, 19.082], [3.716, 8.374, 14.481], [3.048, 9.306, 12.046], [3.624, 3.899, 16.005], [8.405, 2.217, 13.589], [7.712, 8.364, 16.522], [8.763, 1.745, 19.194], [1.625, 4.351, 15.971], [10.381, 2.266, 14.489], [6.596, 6.989, 14.621], [5.469, 7.749, 13.362]]}, "structure_after_r2SCAN": {"cell_angstrom": [10.5, 10.5, 28.0], "elements": "Si O Si Si Si O O O O Si O O Si O O O O O Si O O Si O O Si Si O Si O Si O O O O Si O O Si O Si O O O Si Si O Si Si Si O Si O O O Si O O O O O O O O Si O O O O O Si O O Hf O Hf O O O O O O Hf O O O Hf Hf O Hf O O Hf Hf Hf O O Hf O Hf O O Hf Hf Hf O Hf O O O Hf O O Hf Hf Hf O O O O O O Hf O O Hf O O O O O O O O O O Hf O O Hf Hf O O O O O O O O Nb Lu Lu O O O O Nb", "tags": "000010011100010000011100110110011101101110000110110000111001101111001000221212122212212122222111211121122122221122122121122111222221111112111111111111111111", "positions_angstrom": [[8.664, 9.329, 6.275], [10.185, 8.838, 6.214], [7.684, 6.596, 6.128], [7.259, 2.282, 8.554], [8.144, 8.37, 11.548], [2.057, 10.131, 6.196], [5.978, 1.662, 7.76], [2.75, 5.168, 10.993], [4.269, 6.731, 12.373], [2.792, 2.429, 9.154], [9.453, 3.037, 5.281], [3.985, 9.291, 7.671], [4.941, 5.082, 6.301], [8.256, 7.93, 9.988], [10.035, 4.465, 7.53], [1.264, 8.725, 8.26], [8.048, 9.364, 7.795], [1.68, 3.224, 8.327], [7.469, 8.053, 8.594], [2.657, 0.378, 14.107], [3.684, 7.372, 9.761], [1.46, 8.159, 17.36], [6.226, 5.941, 5.785], [8.746, 0.332, 5.664], [5.31, 4.336, 9.19], [3.95, 6.191, 10.861], [8.416, 2.32, 7.438], [8.923, 0.658, 10.643], [4.231, 3.144, 9.285], [5.539, 1.998, 6.214], [4.389, 0.881, 5.944], [1.012, 8.879, 13.573], [9.148, 7.79, 12.642], [7.755, 1.267, 9.692], [3.386, 0.126, 6.985], [2.105, 2.614, 10.661], [0.475, 4.705, 10.006], [2.026, 5.938, 6.148], [8.211, 9.982, 11.532], [4.433, 10.186, 11.544], [6.809, 3.718, 9.13], [6.88, 1.986, 5.292], [7.811, 8.13, 5.527], [4.512, 8.522, 8.972], [0.859, 4.606, 8.444], [9.36, 1.779, 11.671], [2.525, 9.389, 13.497], [1.22, 8.806, 6.638], [1.53, 4.108, 11.116], [5.27, 5.343, 10.447], [9.922, 4.499, 5.901], [8.8, 5.603, 5.506], [1.813, 5.718, 7.749], [5.887, 7.891, 8.454], [10.165, 7.989, 13.905], [0.917, 4.199, 12.587], [4.378, 1.266, 11.797], [4.932, 5.23, 7.905], [3.539, 5.602, 5.683], [10.132, 10.451, 9.703], [9.435, 8.99, 14.982], [0.9, 5.006, 5.385], [4.864, 9.68, 10.087], [0.48, 9.069, 9.639], [6.663, 7.808, 11.922], [0.217, 7.226, 17.073], [4.967, 3.49, 5.99], [1.839, 7.519, 5.895], [10.573, 6.489, 14.326], [8.409, 1.913, 5.867], [7.998, 6.759, 7.742], [3.024, 1.074, 8.229], [6.266, 5.37, 21.05], [7.377, 3.62, 20.76], [1.526, 0.373, 18.048], [10.098, 10.618, 20.562], [5.131, 0.298, 15.382], [7.708, 1.871, 22.574], [7.244, 10.539, 17.362], [4.899, 1.867, 22.526], [10.098, 3.613, 20.558], [3.601, 10.617, 22.149], [7.803, 5.387, 19.104], [2.129, 10.616, 20.757], [7.379, 10.622, 20.76], [6.643, 1.494, 16.061], [1.014, 1.867, 21.039], [5.648, 8.406, 16.68], [1.016, 8.867, 21.042], [2.457, 8.868, 22.572], [2.456, 1.87, 22.565], [8.853, 3.617, 22.147], [1.015, 5.366, 21.04], [4.017, 9.257, 16.389], [8.132, 6.373, 16.634], [3.163, 3.889, 17.865], [6.266, 8.871, 21.048], [8.577, 4.433, 14.215], [9.427, 6.461, 18.453], [1.6, 9.545, 16.361], [4.85, 10.62, 20.566], [0.204, 4.498, 14.365], [7.962, 3.512, 18.496], [8.853, 10.62, 22.149], [7.71, 5.368, 22.576], [8.648, 10.46, 18.757], [10.151, 1.868, 22.518], [4.9, 5.369, 22.525], [2.128, 7.117, 20.758], [6.263, 1.87, 21.049], [2.991, 7.698, 17.25], [10.006, 10.61, 17.358], [3.602, 7.116, 22.15], [3.599, 3.617, 22.149], [4.198, 2.261, 18.507], [10.096, 7.116, 20.558], [4.899, 8.867, 22.522], [1.201, 8.958, 18.822], [2.456, 5.367, 22.571], [3.496, 3.149, 14.284], [8.427, 1.004, 15.177], [8.855, 7.118, 22.15], [7.709, 8.874, 22.576], [4.722, 2.533, 16.587], [10.47, 0.62, 15.418], [1.478, 2.104, 19.004], [4.848, 7.118, 20.565], [10.151, 5.365, 22.515], [4.848, 3.618, 20.566], [2.128, 3.619, 20.754], [10.151, 8.863, 22.518], [5.403, 9.775, 12.839], [8.544, 8.381, 18.477], [3.568, 0.4, 17.866], [1.205, 1.761, 16.56], [4.439, 1.462, 13.796], [7.165, 3.476, 16.596], [7.378, 7.121, 20.765], [7.188, 5.202, 15.451], [1.011, 3.768, 17.803], [6.316, 2.259, 14.107], [6.132, 2.214, 18.833], [0.63, 8.132, 10.817], [5.06, 5.154, 15.591], [9.606, 4.172, 17.425], [0.764, 5.388, 18.947], [3.658, 8.49, 14.378], [3.041, 9.414, 11.943], [3.655, 4.034, 15.9], [8.438, 2.355, 13.462], [7.729, 8.493, 16.408], [8.817, 1.878, 19.054], [1.648, 4.476, 15.879], [10.38, 2.406, 14.411], [6.61, 7.097, 14.502], [5.411, 7.856, 13.327]]}, "run_times": ["melt and quench of 2 cells with the learned potential PET-MAD, 64 runs (156 atoms): 2,317 to 8,830 s each on 4 vCPUs (AMD EPYC, Intel Xeon).", "r²SCAN relaxation, 128 runs (156 atoms): 82 to 700 s each on 16 vCPUs (AMD EPYC, Intel Xeon).", "HSE06 single point, 4 runs (156 atoms): 394 to 645 s each on 16 vCPUs (AMD EPYC, Intel Xeon)."]}